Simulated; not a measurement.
{"formula": "LaCoIn2", "space_group": "Cmcm", "property": "electric field gradients and quadrupole couplings", "method": {"name": "r²SCAN", "program": "dft", "known_error": "In our tests on 74 crystals, 83 quadrupole couplings of various elements lay typically 10% from the measured ones, and within 25% four times in five, though small ones can be far off."}, "notes": ["The gradients are for atoms at rest. Vzz is the tensor's principal value of largest size. A coupling is the size of eQVzz/h, for the isotope's tabulated quadrupole moment Q (Stone, IAEA, INDC(NDS)-0833, 2021).", "Spin–orbit coupling is left out, which can move the gradients at and beside In. In our tests it moved some heavy elements' by next to nothing, and Bi's in Bi₂Se₃ by over half.", "The remaining notes are on the crystal's structure and ground state.", "r²SCAN puts the magnetic metals Cr, Fe and Co too low in energy beside many of their compounds, so one that has been made can seem unstable, most of all where that element is among its competing phases."], "caution": "Some of these results are doubtful; see the notes after them.", "values": {"sites": {"La": {"Vzz_1e21_V_per_m2": 14.4, "asymmetry": 0.52, "isotope": "139La", "quadrupole_coupling_size_MHz": 71.6, "highest_NQR_line_MHz": 14.9}, "Co": {"Vzz_1e21_V_per_m2": 10.6, "asymmetry": 0.24, "isotope": "59Co", "quadrupole_coupling_size_MHz": 107, "highest_NQR_line_MHz": 22.9}, "In": {"Vzz_1e21_V_per_m2": 6.77, "asymmetry": 0.48, "Vzz_axis": "at 65° to its shortest bond (to Co)", "isotope": "115In", "quadrupole_coupling_size_MHz": 126, "highest_NQR_line_MHz": 20.7}}}, "structure": {"cell": {"a": 4.609, "b": 9.878, "c": 7.729}, "sites": [["La", "4c", 0, 0.0444, 0.25], ["Co", "4c", 0, 0.8162, 0.25], ["In", "8f", 0, 0.3434, 0.0473]], "relaxed_in": "r²SCAN", "starting_structure": "a calculated one from the Alexandria database"}, "ground_state": {"method": "r²SCAN", "program": "dft", "energy_above_hull_meV_per_atom": 152, "magnetic_order": "none"}, "notes_on_the_results": {"notes": ["By Löwdin's projections, In's p orbital along the axis of Vzz holds 0.71 electrons, and the two across it 0.76 each on average. These counts move charge from anions to cations, so they compare only between sites with like neighbours, and to about 0.03 electron. In our tests an imbalance of under 0.2 electron followed the gradient poorly.", "At La and Co, a coarser mesh of k-points may change the gradient by up to a quarter, or by 0.04 × 10²¹ V/m² where it is small."]}, "run_times": {"this_property": ["r²SCAN single point with electric field gradients, 2 runs (8 atoms): 16 s (1,296 k-points) and 32 s (2,520 k-points) on 16 vCPUs (AMD EPYC).", "r²SCAN single point (8 atoms, 540 k-points): 40 s on 4 vCPUs (AMD EPYC).", "Together these used 15 vCPU-minutes."]}}